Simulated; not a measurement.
{"formula": "SrVO3", "space_group": "Pm-3m", "property": "surface energy and work function", "of": {"face": "(1 1 0)", "termination": "half a plane of O, with SrVO at 1.36 Å beneath it as cut"}, "method": {"name": "r²SCAN on a slab", "program": "dft", "known_error": "In our r²SCAN tests on four faces of Fe and Ni, work functions were 0.25 to 1.0 eV too low, and Fe's mean surface energy matched measurement; other magnets' are untested."}, "notes": ["The slab was started in the crystal's magnetic order, and no other was tried at the face.", "The surface stress is rough: in our test on one face of a metal, it went from 0.8 to 1.9 N/m with the mesh and the thickness.", "The moments are sizes, for each element's outermost atoms, however deep those lie. Each is within a sphere whose radius is about 0.4 of its atom's shortest bond, so a change in that bond at the face changes the value by that alone.", "The cut leaves half of one plane on each side, and a face that ends in a whole plane can have very different values.", "The cut breaks 28.8 Sr–O (2.72 Å) and 9.6 V–O (1.92 Å) bonds per nm², for the two new faces together.", "In r²SCAN+U (U = 1 eV on V) the crystal is a metal. Here it's relaxed and cut without the U, since our slabs can't be started from the orbitals that it fills with one. The slab's d or f electrons may still have settled in other orbitals than the crystal's, which isn't checked directly.", "The slab's atoms weren't shaken in DFT, so any distortion that orders the orbitals at the face may have been missed. In our tests with a U on six faces whose ions have a choice of orbitals, shaking lowered two surface energies, by 12 and 23%.", "The slab is bare and stoichiometric. A learned potential (PET-OMat) chose its cut and starting positions, from which r²SCAN relaxed it, with its middle held. A reconstruction may have been missed, and no other thickness was tried.", "The remaining notes are on the crystal's structure and ground state.", "Without a U, r²SCAN can turn an insulating oxide or halide with moments into a metal.", "r²SCAN can give a metal moments that are too large, or that the real one lacks, and can choose the wrong order."], "caution": "The crystal's structure or ground state is in some doubt; see the notes after the results.", "values": {"surface_energy_J_per_m2": 1.31, "work_function_eV": 4.13, "tensile_surface_stress_averaged_over_directions_N_per_m": -0.4, "outer_atoms_move_out_from_slab_middle_A": {"O": -0.21}, "moment_within_spheres_of_topmost_atoms_μB": {"V": 0.57}, "their_moment_within_spheres_in_the_crystal_μB": {"V": 0.82}}, "structure": {"cell": {"a": 3.841}, "sites": [["Sr", "1a", 0, 0, 0], ["V", "1b", 0.5, 0.5, 0.5], ["O", "3c", 0, 0.5, 0.5]], "relaxed_in": "r²SCAN", "starting_structure": "a measured one from the Crystallography Open Database", "slab": {"atoms": 20, "thickness_A": 10.9, "surface_cell": {"a": 3.84, "b": 5.43, "gamma": 90.0}}}, "ground_state": {"method": "r²SCAN", "program": "dft", "energy_above_hull_meV_per_atom": 0, "magnetic_order": "ferromagnetic"}, "notes_on_the_results": {"notes": ["The remaining notes are on the crystal's structure and ground state.", "The V ions lie on a symmetry axis and, by a rough count from the net moment, may have their d level partly filled, and no run started from a Jahn–Teller distortion that alternates from ion to ion. So r²SCAN could have missed a gap that needs such a distortion, or an order of the orbitals or charges."]}, "run_times": {"this_property": ["The learned potential PET-OMat, first guess at the structure, which DFT may not use (5 atoms): 12 s on 4 vCPUs (AMD EPYC).", "The learned potential PET-OMat, screening and relaxations of candidate slabs, 3 runs (at most 96 atoms): from 31 s (1 face) to 4.2 min (7 faces) on 16 vCPUs, summing to 5.3 min.", "r²SCAN relaxation in a fixed cell, 3 runs (spin-polarised, cell with vacuum): from 1.9 min (15 atoms, 100 k-points, 7 steps) to 13 min (35 atoms, 42 k-points, 11 steps) on 16 vCPUs (Intel Xeon), summing to 20 min.", "r²SCAN single point, 3 runs (spin-polarised, cell with vacuum): from 26 s (15 atoms, 225 k-points) to 9.5 min (35 atoms, 90 k-points) on 16 vCPUs, summing to 14 min.", "r²SCAN single point, 3 runs (5 atoms, spin-polarised): from 68 s (3,825 k-points) to 3.9 min (3,780 k-points) on 4 vCPUs (Intel Xeon), summing to 8.4 min.", "Together these used 11 vCPU-hours.", "These runs were for 3 cuts of its faces together."]}}